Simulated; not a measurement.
{"formula": "MgSn(BO3)2", "space_group": "R-3", "property": "elastic stiffness", "method": {"name": "r²SCAN, from the stresses under strains of about 1% with the atoms relaxed, at 0 K", "program": "dft", "known_error": "In our tests of r²SCAN on semiconductors and insulators without moments, the bulk modulus was typically 6% from the measured one (167 crystals), and the shear modulus 4%, mostly too high (57)."}, "notes": ["The constants are the independent ones, in Voigt's notation, with x along a and y in the plane of a and b.", "The first three moduli are a polycrystal's, as Hill's means of Reuss's and Voigt's bounds, and they give the sound speeds and the Debye temperature. The hydrostatic bulk modulus is a single crystal's, in the limit of zero pressure. The minimum conductivity is Cahill's estimate of what vibrations alone would carry in the same solid fully disordered, at high temperature, and isn't the crystal's.", "An elastically stable crystal can still have unstable vibrations.", "The values leave out spin–orbit coupling.", "The remaining notes are on the crystal's structure and ground state.", "The gap in r²SCAN is typically 20 to 30% too narrow, by our tests."], "structure": {"cell": {"a": 4.715, "c": 14.937}, "sites": [["Mg", "3a", 0, 0, 0], ["Sn", "3b", 0, 0, 0.5], ["B", "6c", 0, 0, 0.248], ["O", "18f", 0.0024, 0.2932, 0.2485]], "relaxed_in": "r²SCAN", "starting_structure": "a calculated one from the Materials Project"}, "values": {"bulk_modulus_GPa": 154, "shear_modulus_GPa": 90.9, "young_modulus_GPa": 228, "poisson_ratio": 0.25, "elastically_stable": true, "elastic_constants_GPa": {"C11": 350, "C12": 105, "C13": 80.6, "C33": 204, "C44": 73.0, "C14": 21.4, "C15": 8.1}, "density_g_per_cm3": 4.51, "hydrostatic_bulk_modulus_GPa": 148, "bulk_modulus_bounds_GPa": [148, 160], "shear_modulus_bounds_GPa": [85.6, 96.2], "universal_anisotropy_index": 0.7, "bulk_over_shear_modulus": 1.69, "young_moduli_along_x_y_z_GPa": [290, 290, 175], "linear_compressibilities_along_x_y_z_per_TPa": [1.54, 1.54, 3.69], "longitudinal_sound_speed_km_per_s": 7.8, "transverse_sound_speed_km_per_s": 4.49, "mean_sound_speed_km_per_s": 4.98, "debye_temperature_K": 699, "minimum_lattice_thermal_conductivity_W_per_m_K": 2.1}, "ground_state": {"method": "r²SCAN", "program": "dft", "energy_above_hull_meV_per_atom": 0, "magnetic_order": "none"}, "run_times": {"this_property": ["r²SCAN relaxation in a fixed cell for the elastic constants (10 atoms, 200 k-points, 5 steps): 3 s on one H100 GPU.", "r²SCAN relaxation in a fixed cell for the elastic constants, 3 runs (10 atoms, 200 k-points, 4 steps): 15 to 58 s each on 4 vCPUs, summing to 1.7 min.", "Together these used 6.7 vCPU-minutes and 3 s of an H100."]}}